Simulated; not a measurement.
{"material": "amorphous Ni₆₉Si₁₉Mg₁₂", "family": "amorphous metals", "design": {"base": "Ni", "second": "Mg", "second_percent": 12, "third": "Si", "third_percent": 19, "fourth": null, "fourth_percent": 0}, "nominal_atomic_percent": {"Mg": 12.0, "Ni": 69.0, "Si": 19.0}, "method": "One cell of this glass, which learned potentials quenched from the melt and DFT then relaxed. One cell's values scatter about the glass's. So fast a quench leaves more disorder than a real glass has, and the composition may really crystallise or unmix. VASP then calculated the cells in r²SCAN at one k-point, without spin. A cell counts as relaxed if no force is over 0.15 eV/Å. A learned potential proposes how the ions follow a strain, and directions in which it slides are pinned. That can leave one cell's modulus a fifth too high. The moduli are Voigt's averages, an upper bound. Neighbours are counted within the mean of their solid-angle shells, and their means are over the atoms. The mean bond length averages each kind of bond's median. The formation energy is from the elements' crystals and molecules, whose runs had their own cutoff and k-meshes, with no correction.", "check_against_measurements": {"summary": "Against measurements on amorphous metals, this method's mean error, and its root-mean-square error in a change, were: density 3% high and 9% (31 cases); Young's modulus 9% low and 17% (58 cases, and 2 with no value). Over amorphous materials of all sorts, they were 1% high and 2% for 50 bond lengths, and 1% high and 13% for 53 coordination numbers. No formation energy or thermal conductivity was compared. Magnetisations were compared almost only for alloys rich in Fe, Co and Ni. The spins start parallel, so a dilute alloy can keep a moment here and really be no ferromagnet, as Co₄₅Y₅₅ did, with 0.12 T.", "properties": {"density": {"bar": "missed, with an error in a change of 9%, against a bar of 5.5% and 80% for predicting no change", "least_change_taken_as_resolved": "10%"}, "Young's modulus": {"bar": "missed, with an error in a change of 17% (20% among films), against a bar of 11% and 81% for predicting no change", "least_change_taken_as_resolved": "22%"}}}, "caution": "Some of these results are doubtful; see the notes after them.", "atoms_in_the_cell": {"Mg": 12, "Ni": 69, "Si": 19}, "density_g_per_cm3": 6.949, "mean_coordination": 12.22, "mean_bond_length_angstrom": 2.546, "formation_energy_ev_per_atom": -0.252, "failures": ["It gave no elastic constants. They came out unstable, which this method's noise can cause."], "structure_from_the_learned_potential": {"cubic_cell_side_angstrom": 10.54, "positions_angstrom": {"Mg": [[5.015, 9.846, 10.136], [8.887, 1.485, 8.855], [0.033, 1.558, 5.855], [2.356, 5.427, 8.499], [7.389, 8.13, 5.606], [2.201, 9.804, 9.415], [4.803, 7.005, 6.543], [2.414, 8.132, 6.863], [6.832, 1.402, 0.519], [0.237, 4.069, 1.17], [6.684, 7.203, 0.014], [9.937, 4.621, 3.858]], "Ni": [[4.101, 4.348, 6.403], [6.137, 2.837, 4.808], [10.073, 5.973, 8.08], [2.329, 5.263, 0.685], [8.368, 3.669, 5.455], [0.959, 1.357, 8.579], [1.293, 2.391, 2.949], [0.368, 9.876, 7.356], [4.945, 8.199, 1.858], [1.558, 9.84, 5.133], [6.723, 1.116, 3.034], [2.61, 1.089, 0.738], [6.842, 9.639, 1.553], [0.917, 8.725, 3.017], [2.472, 1.574, 5.004], [4.57, 2.186, 0.051], [0.019, 7.686, 6.288], [5.692, 9.525, 3.695], [9.001, 0.274, 1.216], [6.64, 5.389, 6.162], [7.59, 1.854, 6.767], [4.62, 9.863, 7.615], [3.972, 10.013, 5.376], [1.78, 4.788, 3.119], [9.37, 7.34, 3.827], [1.964, 3.083, 7.264], [8.171, 9.771, 3.647], [5.637, 5.476, 8.451], [0.273, 6.03, 10.278], [2.612, 7.063, 2.366], [6.087, 5.884, 2.074], [8.224, 4.168, 7.796], [4.688, 0.391, 1.875], [8.959, 8.466, 1.624], [10.474, 0.384, 3.428], [9.016, 5.919, 5.951], [2.25, 3.137, 9.911], [4.443, 1.811, 6.487], [10.506, 3.658, 9.107], [6.64, 3.404, 9.432], [0.311, 6.449, 2.12], [4.773, 4.581, 0.139], [7.74, 3.512, 2.936], [8.43, 1.557, 4.473], [10.146, 9.954, 9.74], [4.254, 7.641, 8.947], [8.543, 5.994, 1.71], [2.565, 0.198, 3.08], [6.399, 8.132, 8.21], [3.759, 3.289, 3.915], [3.414, 1.305, 8.724], [7.529, 5.758, 4.017], [8.74, 2.955, 0.451], [8.54, 5.146, 9.939], [1.201, 5.561, 6.143], [9.052, 7.543, 9.954], [0.275, 1.724, 0.259], [7.721, 9.662, 9.852], [2.216, 7.386, 10.031], [5.428, 3.057, 2.214], [6.347, 0.303, 5.525], [2.835, 9.189, 1.253], [4.001, 5.186, 2.446], [0.538, 8.304, 0.65], [8.797, 8.654, 7.848], [8.677, 10.383, 6.171], [5.824, 1.385, 8.493], [3.194, 6.008, 4.709], [5.261, 7.162, 4.059]], "Si": [[1.086, 6.857, 4.292], [6.99, 10.209, 7.692], [0.808, 10.405, 1.383], [7.817, 6.442, 8.036], [5.375, 4.903, 4.268], [2.004, 3.763, 5.121], [4.67, 1.194, 4.057], [3.09, 3.23, 1.593], [2.421, 0.45, 6.941], [9.998, 9.248, 4.855], [9.429, 2.104, 2.468], [6.122, 3.429, 7.097], [7.012, 4.314, 0.891], [7.185, 7.742, 2.837], [4.094, 6.688, 0.502], [3.414, 8.636, 3.709], [10.266, 4.026, 6.863], [0.369, 7.978, 8.719], [4.231, 3.438, 8.644]]}}, "structure_relaxed_by_dft": {"cubic_cell_side_angstrom": 10.522, "positions_angstrom": {"Mg": [[5.008, 9.844, 10.113], [8.84, 1.602, 8.816], [10.499, 1.587, 5.97], [2.348, 5.442, 8.499], [7.389, 8.124, 5.597], [2.17, 9.826, 9.424], [4.79, 7.074, 6.533], [2.41, 8.111, 6.938], [6.88, 1.362, 0.526], [0.261, 4.039, 1.159], [6.658, 7.171, 0.042], [9.934, 4.63, 3.839]], "Ni": [[4.037, 4.42, 6.378], [6.144, 2.818, 4.784], [10.024, 6.001, 8.066], [2.323, 5.277, 0.701], [8.383, 3.648, 5.434], [0.933, 1.364, 8.532], [1.409, 2.304, 2.772], [0.386, 9.85, 7.3], [4.935, 8.168, 1.915], [1.601, 9.678, 5.133], [6.726, 1.076, 3.057], [2.669, 1.124, 0.743], [6.833, 9.594, 1.567], [0.796, 8.734, 2.995], [2.352, 1.518, 4.937], [4.624, 2.192, 0.027], [0.045, 7.637, 6.266], [5.711, 9.489, 3.74], [9.094, 0.1, 1.19], [6.595, 5.438, 6.141], [7.526, 1.897, 6.754], [4.603, 9.856, 7.599], [3.958, 10.008, 5.38], [1.773, 4.777, 3.11], [9.344, 7.343, 3.84], [1.944, 3.091, 7.233], [8.24, 9.726, 3.585], [5.554, 5.49, 8.43], [0.257, 6.032, 10.259], [2.553, 7.121, 2.33], [6.098, 5.831, 2.065], [8.186, 4.187, 7.734], [4.733, 0.378, 1.861], [8.869, 8.273, 1.579], [0.035, 0.461, 3.579], [8.984, 5.915, 5.951], [2.253, 3.15, 9.867], [4.336, 1.876, 6.419], [10.498, 3.687, 9.078], [6.64, 3.392, 9.386], [0.298, 6.481, 2.072], [4.753, 4.59, 0.144], [7.786, 3.467, 2.918], [8.446, 1.549, 4.46], [10.06, 9.997, 9.565], [4.219, 7.653, 8.957], [8.539, 5.852, 1.715], [2.673, 0.05, 3.135], [6.375, 8.116, 8.235], [3.752, 3.262, 3.942], [3.392, 1.308, 8.693], [7.55, 5.693, 4.011], [8.745, 2.94, 0.483], [8.497, 5.116, 9.9], [1.262, 5.546, 6.115], [9.014, 7.508, 9.89], [0.279, 1.692, 0.223], [7.7, 9.59, 9.86], [2.151, 7.401, 10.06], [5.439, 3.053, 2.232], [6.265, 0.321, 5.593], [2.863, 9.188, 1.216], [3.987, 5.235, 2.466], [0.47, 8.493, 0.612], [8.776, 8.629, 7.804], [8.593, 10.4, 6.177], [5.774, 1.413, 8.426], [3.194, 6.096, 4.661], [5.368, 7.084, 4.109]], "Si": [[1.086, 6.873, 4.276], [6.973, 10.198, 7.735], [0.928, 10.515, 1.523], [7.765, 6.419, 8.031], [5.378, 4.844, 4.228], [1.974, 3.723, 5.089], [4.644, 1.178, 4.027], [3.168, 3.275, 1.561], [2.406, 0.447, 6.908], [9.969, 9.262, 4.934], [9.428, 1.981, 2.414], [6.052, 3.482, 7.06], [6.983, 4.251, 0.875], [7.168, 7.698, 2.869], [4.062, 6.706, 0.501], [3.478, 8.443, 3.874], [10.254, 4.082, 6.834], [0.366, 7.976, 8.7], [4.215, 3.446, 8.623]]}}, "notes_on_the_results": {"known_limit": "This method's moduli of metallic glasses are probably too high for r²SCAN, because DFT's stresses are taken along the ions' moves that a learned potential proposes. "}, "run_times": ["melt and quench on the learned potential PET-MAD-S 1.6 (with VASP's single points, to correct its pressure), 6 runs (100 atoms): 6,671 to 6,944 s each on 4 vCPUs (AMD EPYC).", "r²SCAN relaxation in VASP, 6 runs (100 atoms): 441 to 1,967 s each on 16 vCPUs (AMD EPYC, Intel Xeon).", "r²SCAN elastic constants in VASP, 5 runs (100 atoms): 808 to 1,312 s each on 16 vCPUs (AMD EPYC).", "r²SCAN elastic constants in VASP, with no result: 1,042 s on 16 vCPUs (AMD EPYC)."]}